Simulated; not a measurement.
{"formula": "CaMn2Si2", "space_group": "I4/mmm", "property": "Bader charges", "method": {"name": "r²SCAN, with Bader's analysis of the density", "program": "our DFT code", "known_error": "In our tests on over 100 crystals, our DFT code's and VASP's mean charges of an element differed by 0.01 e in the median, and by about 0.3 e at most, in perchlorates, where our DFT code's match a calculation with all the electrons."}, "notes": ["A Bader charge is not an oxidation state: in a salt it's usually smaller, and in an alloy it also counts how the atoms share the space.", "Our own script averages the atoms' charges, and gives any maximum of the density on a bond between two like atoms of a non-metal or metalloid to those atoms.", "Electrons between the atoms, as in an electride, count as an atom's unless the density has a maximum there.", "The remaining notes are on the crystal's structure and ground state.", "r²SCAN can give a metal moments that are too large, or that the real one lacks, and can choose the wrong order.", "r²SCAN's large moments on Mn made several metals' volumes over 5% too large in our tests."], "values": {"mean_charges_e": {"Ca": 1.39, "Mn": 0.37, "Si": -1.07}, "mean_basin_volumes_Å3": {"Ca": 13.3, "Mn": 14.6, "Si": 22.7}}, "structure": {"cell": {"a": 4.104, "c": 10.438}, "sites": [["Ca", "2a", 0, 0, 0], ["Mn", "4d", 0, 0.5, 0.25], ["Si", "4e", 0, 0, 0.384]], "relaxed_in": "r²SCAN", "starting_structure": "a calculated one from the Open Quantum Materials Database"}, "ground_state": {"method": "r²SCAN", "program": "our DFT code", "energy_above_hull_meV_per_atom": 0, "magnetic_order": "antiferromagnetic"}, "run_times": {"this_property": ["Our DFT code, r²SCAN single point with Bader charges (5 atoms, 972 k-points, spin-polarised): 30 s on 4 vCPUs (AMD EPYC)."]}}